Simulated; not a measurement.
{"formula": "Al2Te5", "space_group": "C2/m", "property": "point defect", "of": {"defect": "Se on Te's site", "site": ["Te", "4i", 0.182, 0, 0.607]}, "method": {"name": "r²SCAN+rVV10 supercell at one k-point, searched from several starting structures in PBEsol, corrected for its size, and set against HSE06's band edges", "program": "VASP 6.6.1, with our DFT code for the band edges and the permittivity, and pydefect 0.10.1 for the correction", "known_error": "This sort of defect wasn't checked systematically, but donors' levels deeper than 0.1 eV were 0.4 eV from measured ones on average, and anion vacancies' 0.6 eV; formation energies were 0.5 eV off for Schottky and Frenkel pairs, nearly all in halides, and a like calculation of neutral oxygen vacancies was 0.8 eV off."}, "notes": ["Charges from +2 to −2 were calculated, in a supercell of 49 atoms whose images lie 9.9 Å apart. There, at one mean-value k-point, away from Γ, VASP relaxed 16 defect structures with PBEsol, and then, with r²SCAN+rVV10, the best at each charge that the defect held. A relaxation stops, often at its first step in the second functional, once it is predicted to gain under 4 meV more in the first or 8 meV in the second, and that gain is counted. One that runs out of steps may have up to 50 meV left. The size correction (after Kumagai and Oba) uses a static permittivity of 8 to 55 by axis. Of three sites it is on the one that is lowest at a charge of 0, by 0.23 and 0.70 eV in PBEsol. Its other charges were started only there, and on another site its levels may differ.", "The remaining notes are on the crystal's structure and ground state.", "Without spin–orbit coupling, a narrow gap in r²SCAN+rVV10 of a compound of Sb, Te, Hg or Tl can be too wide as well as too narrow."], "caution": "Some of these results are doubtful; see the notes after them.", "values": {"host_band_gap_eV": 1.43, "stable_charges": [0], "transition_levels": [], "formation_energy_with_fermi_level_at_valence_band_top_eV": {"+2": 0.67, "0": 0.13}, "formation_energy_with_fermi_level_in_mid_gap_eV": 0.13, "growth_for_these_energies": {"favours_the_defect": "most", "chemical_potentials_from_elements_at_0_K_eV": {"Se": -0.79, "Te": 0.0}, "in_equilibrium_with": ["elemental Te", "solid Al₂TeSe₂ (structure by analogy)"]}}, "structure": {"cell": {"a": 13.705, "b": 4.168, "c": 9.945, "beta": 126.79}, "sites": [["Al", "4i", 0.3726, 0, 0.5972], ["Te", "2a", 0, 0, 0], ["Te", "4i", 0.182, 0, 0.607], ["Te", "4i", 0.4116, 0, 0.1242]], "relaxed_in": "r²SCAN+rVV10", "starting_structure": "a calculated one from the Materials Project"}, "ground_state": {"method": "r²SCAN+rVV10", "program": "our DFT code", "energy_above_hull_meV_per_atom": 0, "magnetic_order": "none"}, "notes_on_the_results": {"notes": ["Aligned by the mean electrostatic potential, HSE06's valence-band top lies 0.19 eV below r²SCAN+rVV10's, and its conduction-band bottom 0.07 eV above r²SCAN+rVV10's, whose gap is 1.16 eV with the supercell's settings. These values leave out spin–orbit coupling, which narrows the ground state's gap by 0.03 eV. Unless it is said below, a deep level stays put while those edges move, so its depth changes by that edge's shift.", "The defect is neutral at every Fermi level, with no level in the gap. No positive state was found to be stable in the gap (though the crossing (+2/0) lies only 0.27 eV inside the valence band).", "At a charge of 0, it has 3 Al at 2.46 to 2.49 Å, where Te had 3 Al at 2.68 Å, and lies 0.3 Å off the site.", "At a charge of +2, where it isn't stable, the last carriers may be the band's own, which only so small a cell holds near the defect. An electron that might trap itself beside it wasn't sought. Only the nearest neighbours are listed, so longer bonds may be left out."]}, "run_times": {"this_property": ["Our DFT code, r²SCAN single point, 2 runs (7 atoms): 9 s (48 k-points) and 14 s (180 k-points) on 4 vCPUs (AMD EPYC).", "Our DFT code, r²SCAN single point with band energies, 4 runs (7 atoms): from 9 s (48 k-points, bands at 10 k-points) to 16 s (48 k-points, bands at 61 k-points) on 4 vCPUs (AMD EPYC), summing to 54 s.", "Our DFT code, HSE06 single point with band energies (7 atoms, 81 k-points, bands at 8 k-points): 2.5 min on 16 vCPUs (AMD EPYC).", "Our DFT code, r²SCAN DFPT Γ-point phonons, permittivity and Born charges with their ground state (7 atoms, 81 k-points, 192-point k-mesh for the density and further k-points of its own for the field's response): 77 s on 16 vCPUs (AMD EPYC).", "pydefect, finite-size charge corrections, 14 runs: 2 to 4 s each on 4 vCPUs, summing to 42 s.", "Its runs, timed or not, include those on the perfect crystal, and any on an element, but not those behind its hull of competing phases."]}}